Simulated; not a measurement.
{"material": "amorphous Sm₀.₆Ta₀.₄O₁.₉ on InP", "family": "amorphous insulators on silicon, germanium and other cubic channels", "design": {"channel": "InP", "host": "Sm", "guest": "Ta", "share": 0.4, "nitrogen": 0}, "what": "one periodic stack of amorphous Sm₀.₆Ta₀.₄O₁.₉ and InP(001), with two interfaces", "formula": "In48Sm28Ta18O99P40", "method": "A stack is periodic, with two abrupt interfaces on InP(001), and has no native oxide, interlayer, hydrogen or fixed charge. Both of the channel's faces end in In. The insulator has just enough extra anions to take the electrons of the faces' cut bonds. The insulator was melted and quenched between the faces by the learned potential PET-MAD, with every mass set to 25 u, under restraints that keep the channel whole, its back bonds free of anions, the anions apart and the film unpolarised. Then r²SCAN relaxed it for up to about eight steps at one k-point, with the channel's inner planes held, and lined up the two sides by the potentials at their atoms. The insulator's edges are medians over 6 cells of the glass alone, which PET-MAD quenched and r²SCAN relaxed. They are from PBE0 with 1/ε∞ of exact exchange, in one snapshot of PET-MAD's zero-point and 300 K vibrations. The channel's edges are HSE06's at r²SCAN's lattice, with the valence edge raised as spin–orbit coupling raises r²SCAN's. The code is our DFT code, but for the channel's lattice and spin–orbit shift and the glass's ε∞, which are VASP's.", "check_against_measurements": {"summary": "This method failed its check, against internal photoemission from one group on 12 channels and photoemission from seven groups on silicon. Between channels, a change in the insulator's conduction edge over the channel's valence edge was 0.68 eV off (root mean square), where 0.5 was allowed and predicting no change gives 0.70. A change of insulator was 0.69 eV off for electrons, against 0.64, and 0.87 for holes, against 0.92. Without silica, both were about twice as far off as predicting no change. Against internal photoemission, the conduction edges of insulators other than silica lay 0.5 eV too low on silicon, on average, and 0.5 eV too high on germanium. Barriers for holes were 0.7 eV too high on average, and Al₂O₃'s and HfO₂'s on silicon 0.9 to 2.3 eV too high. Nine of the alloy channels weren't compared, SiGe among them. The channel's gap, which the barrier for electrons subtracts, is unchecked, as are the density, the permittivity and the bonds.", "properties": {}}, "known_limit": "Where our DFT code holds a lanthanide's 4f shell in the core, it uses pslibrary's PAW files with an added f projector. That projector was set by agreement with VASP, so a repeat in VASP isn't wholly independent.", "caveats": ["The potential feels no long-range field, and it sets where the ions near the interface end up, and so the interface's dipole. Melting eight pairs again in r²SCAN moved their mean barriers by up to 0.7 eV, and the standard errors leave that out.", "A stack has a gap if r²SCAN gives it over 0.3 eV at its one k-point. The others are averaged in, and the mean is unsound if they are the majority.", "The learned potential treated Sm as Y. DFT has Sm with its 4f shell in the core, so the edges leave out any 4f levels.", "By our own rule, a cell is partly crystallised if its cations' strongest Bragg peak is over half a perfect crystal's. Glassy ones have 0.15 to 0.4 of it, and some lie between.", "The hybrid's gaps of these glasses can miss those of real films by about 2 eV either way. Silica's is 9.9 eV against a measured 8.9 (Afanas'ev and Stesmans, 2000)."], "this_stack": {"electron_barrier_ev": 2.374, "hole_barrier_ev": 2.129, "r2scan_gap_at_one_k_point_ev": 1.607}, "mean_of_all_stacks": {"electron_barrier_ev": 2.298, "hole_barrier_ev": 2.203, "percent_with_a_gap": 100.0}, "partly_crystallised": false, "strongest_bragg_peak_of_the_cations": 0.249, "mean_atom_of_the_channel_faces": {"bonds_to_insulator_anions": 2.438, "bonds_to_insulator_cations": 0.062, "bonds_along_the_face": 0.0, "share_with_under_four_bonds": 0.062}, "largest_force_left_ev_angstrom": 0.071, "quench_ps": 13.8, "structure_from_learned_potential": {"lattice_angstrom": [[11.81, 0.0, 0.0], [0.0, 11.81, 0.0], [0.0, 0.0, 32.025]], "sites_fractional": [["In", 0.0069, 0.0217, 0.4617], ["In", 0.2691, 0.2329, 0.4715], ["In", 0.0003, 0.4774, 0.4607], ["In", 0.2124, 0.7201, 0.4694], ["In", 0.549, 0.0566, 0.4553], ["In", 0.7647, 0.2805, 0.4588], ["In", 0.4757, 0.4826, 0.4592], ["In", 0.8027, 0.7891, 0.4517], ["P", 0.1386, 0.358, 0.4192], ["P", 0.3827, 0.1296, 0.4137], ["P", 0.1327, 0.8807, 0.4196], ["P", 0.3609, 0.6258, 0.417], ["P", 0.6267, 0.3936, 0.4135], ["P", 0.8788, 0.1351, 0.4149], ["P", 0.6325, 0.8802, 0.4183], ["P", 0.8899, 0.6245, 0.4151], ["In", 0.0073, 0.2535, 0.369], ["In", 0.2553, 0.0023, 0.3699], ["In", 0.0104, 0.759, 0.3688], ["In", 0.2484, 0.4947, 0.3699], ["In", 0.5054, 0.2587, 0.3689], ["In", 0.7555, 0.0048, 0.3684], ["In", 0.4969, 0.7475, 0.3714], ["In", 0.7544, 0.5099, 0.3681], ["P", 0.125, 0.125, 0.3227], ["P", 0.375, 0.375, 0.3227], ["P", 0.125, 0.625, 0.3227], ["P", 0.375, 0.875, 0.3227], ["P", 0.625, 0.125, 0.3227], ["P", 0.875, 0.375, 0.3227], ["P", 0.625, 0.625, 0.3227], ["P", 0.875, 0.875, 0.3227], ["In", 0.0, 0.0, 0.2766], ["In", 0.25, 0.25, 0.2766], ["In", 0.0, 0.5, 0.2766], ["In", 0.25, 0.75, 0.2766], ["In", 0.5, 0.0, 0.2766], ["In", 0.75, 0.25, 0.2766], ["In", 0.5, 0.5, 0.2766], ["In", 0.75, 0.75, 0.2766], ["P", 0.125, 0.375, 0.2305], ["P", 0.375, 0.125, 0.2305], ["P", 0.125, 0.875, 0.2305], ["P", 0.375, 0.625, 0.2305], ["P", 0.625, 0.375, 0.2305], ["P", 0.875, 0.125, 0.2305], ["P", 0.625, 0.875, 0.2305], ["P", 0.875, 0.625, 0.2305], ["In", 0.0, 0.25, 0.1844], ["In", 0.25, 0.0, 0.1844], ["In", 0.0, 0.75, 0.1844], ["In", 0.25, 0.5, 0.1844], ["In", 0.5, 0.25, 0.1844], ["In", 0.75, 0.0, 0.1844], ["In", 0.5, 0.75, 0.1844], ["In", 0.75, 0.5, 0.1844], ["P", 0.125, 0.125, 0.1383], ["P", 0.375, 0.375, 0.1383], ["P", 0.125, 0.625, 0.1383], ["P", 0.375, 0.875, 0.1383], ["P", 0.625, 0.125, 0.1383], ["P", 0.875, 0.375, 0.1383], ["P", 0.625, 0.625, 0.1383], ["P", 0.875, 0.875, 0.1383], ["In", 0.9945, 0.0022, 0.0929], ["In", 0.2429, 0.2597, 0.0917], ["In", 0.997, 0.5019, 0.0875], ["In", 0.25, 0.7503, 0.0921], ["In", 0.4966, 0.0034, 0.094], ["In", 0.7432, 0.261, 0.0907], ["In", 0.5048, 0.4974, 0.0909], ["In", 0.7579, 0.7439, 0.0898], ["P", 0.1241, 0.3785, 0.0383], ["P", 0.3782, 0.1381, 0.0496], ["P", 0.1158, 0.8733, 0.047], ["P", 0.3896, 0.6377, 0.0485], ["P", 0.635, 0.3914, 0.0397], ["P", 0.8711, 0.1286, 0.0472], ["P", 0.6242, 0.8755, 0.05], ["P", 0.8887, 0.6379, 0.035], ["In", 0.0123, 0.2154, 0.9963], ["In", 0.2452, 0.0101, 0.0117], ["In", 0.0471, 0.7488, 0.9843], ["In", 0.2641, 0.5228, 0.0011], ["In", 0.5103, 0.2514, 0.9997], ["In", 0.7239, 0.0161, 0.0052], ["In", 0.4975, 0.7816, 0.9968], ["In", 0.7663, 0.5348, 0.9804], ["Ta", 0.5922, 0.9774, 0.5586], ["O", 0.1449, 0.2379, 0.6964], ["O", 0.7807, 0.3013, 0.5852], ["O", 0.2707, 0.8649, 0.6619], ["O", 0.8682, 0.4891, 0.7878], ["O", 0.8816, 0.2044, 0.9435], ["O", 0.4307, 0.7019, 0.9426], ["Ta", 0.5995, 0.1854, 0.8443], ["O", 0.6731, 0.1314, 0.7045], ["Sm", 0.3153, 0.5702, 0.6353], ["O", 0.8795, 0.3805, 0.4881], ["O", 0.9722, 0.7304, 0.6347], ["O", 0.0057, 0.0544, 0.5286], ["O", 0.4642, 0.5319, 0.5224], ["Sm", 0.522, 0.7029, 0.8087], ["Sm", 0.3229, 0.268, 0.6612], ["Sm", 0.2996, 0.2144, 0.8196], ["O", 0.1359, 0.8264, 0.5244], ["O", 0.1746, 0.4399, 0.9343], ["O", 0.0409, 0.4843, 0.7196], ["Sm", 0.967, 0.6472, 0.6976], ["O", 0.6632, 0.6659, 0.9498], ["O", 0.4713, 0.9064, 0.6954], ["O", 0.1093, 0.803, 0.8294], ["O", 0.7182, 0.0514, 0.5427], ["O", 0.6634, 0.6802, 0.6565], ["Ta", 0.0422, 0.5088, 0.9115], ["O", 0.6791, 0.4338, 0.9376], ["Sm", 0.6288, 0.213, 0.6452], ["O", 0.4773, 0.6142, 0.6013], ["O", 0.1849, 0.5905, 0.7839], ["O", 0.1403, 0.1123, 0.9713], ["Sm", 0.5267, 0.531, 0.9216], ["O", 0.1827, 0.6951, 0.6134], ["Sm", 0.0483, 0.4352, 0.8072], ["O", 0.4958, 0.2761, 0.8025], ["O", 0.918, 0.4608, 0.9463], ["O", 0.3896, 0.4374, 0.9662], ["Sm", 0.7965, 0.7695, 0.6067], ["Sm", 0.2279, 0.4754, 0.7319], ["O", 0.0023, 0.6659, 0.9246], ["O", 0.4233, 0.8858, 0.5804], ["O", 0.5998, 0.1124, 0.9761], ["O", 0.4077, 0.2139, 0.945], ["O", 0.9074, 0.8856, 0.4885], ["O", 0.2623, 0.6869, 0.8893], ["O", 0.3582, 0.7699, 0.503], ["O", 0.2099, 0.6801, 0.9742], ["O", 0.7292, 0.5738, 0.5881], ["Sm", 0.3774, 0.9436, 0.8241], ["Ta", 0.6402, 0.7809, 0.9036], ["O", 0.8872, 0.6724, 0.8426], ["O", 0.6468, 0.3766, 0.7346], ["O", 0.1092, 0.561, 0.8578], ["Ta", 0.3515, 0.7935, 0.7147], ["O", 0.0687, 0.8174, 0.6978], ["O", 0.3277, 0.9272, 0.898], ["O", 0.7578, 0.879, 0.6637], ["O", 0.4051, 0.3687, 0.6001], ["O", 0.7242, 0.9402, 0.7398], ["Sm", 0.0391, 0.3592, 0.6522], ["O", 0.2294, 0.3104, 0.5397], ["Sm", 0.3049, 0.9268, 0.5302], ["O", 0.263, 0.8587, 0.7552], ["O", 0.0184, 0.2254, 0.6038], ["O", 0.2362, 0.0881, 0.5075], ["Ta", 0.5869, 0.5522, 0.6387], ["O", 0.9811, 0.011, 0.8912], ["Ta", 0.8182, 0.4477, 0.6025], ["Sm", 0.9972, 0.1001, 0.8245], ["Sm", 0.4986, 0.0322, 0.9249], ["Sm", 0.5253, 0.052, 0.742], ["Sm", 0.1558, 0.157, 0.5683], ["O", 0.7037, 0.7382, 0.7877], ["O", 0.1837, 0.0661, 0.8395], ["O", 0.2794, 0.1284, 0.6172], ["Sm", 0.173, 0.0424, 0.9068], ["O", 0.644, 0.8222, 0.562], ["O", 0.388, 0.3532, 0.4897], ["O", 0.4581, 0.1182, 0.8622], ["O", 0.5566, 0.0678, 0.6054], ["O", 0.6336, 0.1871, 0.4785], ["O", 0.2792, 0.6537, 0.6979], ["Sm", 0.6528, 0.7775, 0.716], ["O", 0.3562, 0.8984, 0.978], ["O", 0.4938, 0.5242, 0.787], ["O", 0.104, 0.5938, 0.4932], ["O", 0.9682, 0.4753, 0.5834], ["O", 0.9134, 0.9387, 0.8108], ["O", 0.8606, 0.1809, 0.8618], ["O", 0.2037, 0.3513, 0.7886], ["Sm", 0.0771, 0.6138, 0.5611], ["Sm", 0.8145, 0.3465, 0.8997], ["Sm", 0.4011, 0.9976, 0.6385], ["O", 0.78, 0.1038, 0.6375], ["O", 0.2165, 0.4298, 0.6587], ["O", 0.5296, 0.9022, 0.7856], ["Sm", 0.8654, 0.1306, 0.5785], ["O", 0.1018, 0.927, 0.5967], ["O", 0.3482, 0.7487, 0.8197], ["Ta", 0.7856, 0.0209, 0.6901], ["O", 0.48, 0.7179, 0.737], ["O", 0.0857, 0.0644, 0.7621], ["O", 0.3762, 0.0847, 0.7798], ["O", 0.7962, 0.6185, 0.7246], ["Ta", 0.5081, 0.3886, 0.7607], ["O", 0.9313, 0.7348, 0.5521], ["O", 0.2299, 0.2364, 0.8896], ["O", 0.1316, 0.86, 0.9335], ["O", 0.256, 0.5331, 0.5662], ["O", 0.9795, 0.2578, 0.778], ["O", 0.8215, 0.9744, 0.9539], ["O", 0.5517, 0.8667, 0.8638], ["O", 0.5882, 0.6471, 0.8718], ["O", 0.4622, 0.1561, 0.676], ["Ta", 0.8426, 0.6484, 0.7884], ["O", 0.6578, 0.1053, 0.7993], ["Ta", 0.8405, 0.0789, 0.9102], ["O", 0.4912, 0.99, 0.5124], ["Ta", 0.3506, 0.4166, 0.5482], ["O", 0.6637, 0.3197, 0.86], ["Sm", 0.7146, 0.9257, 0.8123], ["O", 0.384, 0.3604, 0.7254], ["O", 0.9642, 0.7197, 0.7625], ["O", 0.9163, 0.2741, 0.696], ["Sm", 0.0672, 0.8804, 0.7635], ["Ta", 0.319, 0.3365, 0.922], ["O", 0.5872, 0.8805, 0.9468], ["O", 0.6658, 0.4096, 0.6413], ["Sm", 0.4872, 0.714, 0.5464], ["Sm", 0.9634, 0.8123, 0.8773], ["O", 0.675, 0.0852, 0.8889], ["Ta", 0.0229, 0.1819, 0.7282], ["Ta", 0.9875, 0.8841, 0.5448], ["Sm", 0.8244, 0.4196, 0.7243], ["O", 0.4737, 0.5236, 0.6751], ["O", 0.407, 0.4043, 0.8832], ["O", 0.7744, 0.8444, 0.8812], ["O", 0.9758, 0.4049, 0.8716], ["Ta", 0.2071, 0.6799, 0.8318], ["O", 0.9363, 0.0489, 0.7056], ["O", 0.8793, 0.9318, 0.5845], ["Ta", 0.1197, 0.8208, 0.6407], ["Ta", 0.2874, 0.7876, 0.9333], ["O", 0.8796, 0.4753, 0.6576]]}, "structure_after_r2scan": {"lattice_angstrom": [[11.81, 0.0, 0.0], [0.0, 11.81, 0.0], [0.0, 0.0, 32.025]], "sites_fractional": [["In", 0.0309, 0.0236, 0.4627], ["In", 0.254, 0.2261, 0.4686], ["In", 0.9881, 0.4706, 0.4592], ["In", 0.2107, 0.696, 0.46], ["In", 0.5402, 0.0571, 0.4574], ["In", 0.7636, 0.2677, 0.4592], ["In", 0.4771, 0.4627, 0.4577], ["In", 0.7833, 0.776, 0.4457], ["P", 0.1308, 0.3563, 0.418], ["P", 0.3775, 0.1263, 0.4131], ["P", 0.1316, 0.8693, 0.4183], ["P", 0.3695, 0.6127, 0.4151], ["P", 0.6296, 0.3817, 0.4123], ["P", 0.8851, 0.1264, 0.4169], ["P", 0.6198, 0.8813, 0.417], ["P", 0.8842, 0.6179, 0.4125], ["In", 0.0015, 0.2493, 0.3684], ["In", 0.2522, 0.9968, 0.3697], ["In", 0.0062, 0.7556, 0.3682], ["In", 0.2444, 0.4899, 0.369], ["In", 0.5011, 0.2533, 0.3683], ["In", 0.7554, 0.0038, 0.3694], ["In", 0.4948, 0.7467, 0.3699], ["In", 0.7501, 0.5042, 0.3667], ["P", 0.125, 0.125, 0.3227], ["P", 0.375, 0.375, 0.3227], ["P", 0.125, 0.625, 0.3227], ["P", 0.375, 0.875, 0.3227], ["P", 0.625, 0.125, 0.3227], ["P", 0.875, 0.375, 0.3227], ["P", 0.625, 0.625, 0.3227], ["P", 0.875, 0.875, 0.3227], ["In", 0.0, 0.0, 0.2766], ["In", 0.25, 0.25, 0.2766], ["In", 0.0, 0.5, 0.2766], ["In", 0.25, 0.75, 0.2766], ["In", 0.5, 0.0, 0.2766], ["In", 0.75, 0.25, 0.2766], ["In", 0.5, 0.5, 0.2766], ["In", 0.75, 0.75, 0.2766], ["P", 0.125, 0.375, 0.2305], ["P", 0.375, 0.125, 0.2305], ["P", 0.125, 0.875, 0.2305], ["P", 0.375, 0.625, 0.2305], ["P", 0.625, 0.375, 0.2305], ["P", 0.875, 0.125, 0.2305], ["P", 0.625, 0.875, 0.2305], ["P", 0.875, 0.625, 0.2305], ["In", 0.0, 0.25, 0.1844], ["In", 0.25, 0.0, 0.1844], ["In", 0.0, 0.75, 0.1844], ["In", 0.25, 0.5, 0.1844], ["In", 0.5, 0.25, 0.1844], ["In", 0.75, 0.0, 0.1844], ["In", 0.5, 0.75, 0.1844], ["In", 0.75, 0.5, 0.1844], ["P", 0.125, 0.125, 0.1383], ["P", 0.375, 0.375, 0.1383], ["P", 0.125, 0.625, 0.1383], ["P", 0.375, 0.875, 0.1383], ["P", 0.625, 0.125, 0.1383], ["P", 0.875, 0.375, 0.1383], ["P", 0.625, 0.625, 0.1383], ["P", 0.875, 0.875, 0.1383], ["In", 0.9932, 0.0027, 0.0931], ["In", 0.2411, 0.2598, 0.0928], ["In", 0.9946, 0.5038, 0.089], ["In", 0.2507, 0.7497, 0.0922], ["In", 0.4963, 0.0034, 0.0945], ["In", 0.7437, 0.2584, 0.0914], ["In", 0.5041, 0.4968, 0.0919], ["In", 0.7565, 0.7467, 0.091], ["P", 0.1166, 0.3748, 0.0417], ["P", 0.3765, 0.1382, 0.0513], ["P", 0.1153, 0.8729, 0.0486], ["P", 0.3857, 0.6307, 0.0484], ["P", 0.6286, 0.384, 0.0419], ["P", 0.862, 0.1215, 0.0477], ["P", 0.6189, 0.8725, 0.0513], ["P", 0.8841, 0.6387, 0.0377], ["In", 0.0029, 0.2162, 0.0001], ["In", 0.2448, 0.0101, 0.0135], ["In", 0.0393, 0.7473, 0.9883], ["In", 0.2557, 0.5117, 0.0034], ["In", 0.4944, 0.2522, 0.9987], ["In", 0.7112, 0.0125, 0.004], ["In", 0.5067, 0.7596, 0.9979], ["In", 0.7506, 0.5241, 0.9906], ["Ta", 0.5696, 0.9645, 0.5567], ["O", 0.1361, 0.2436, 0.6985], ["O", 0.7663, 0.2815, 0.5863], ["O", 0.2705, 0.838, 0.6626], ["O", 0.8509, 0.4797, 0.7899], ["O", 0.8691, 0.1967, 0.9477], ["O", 0.4176, 0.6932, 0.9444], ["Ta", 0.5895, 0.174, 0.8464], ["O", 0.6806, 0.1113, 0.7061], ["Sm", 0.3021, 0.5659, 0.6334], ["O", 0.8717, 0.3748, 0.4894], ["O", 0.9817, 0.7167, 0.6223], ["O", 0.9851, 0.0343, 0.528], ["O", 0.4564, 0.5136, 0.5208], ["Sm", 0.5154, 0.6878, 0.8138], ["Sm", 0.3248, 0.2692, 0.6615], ["Sm", 0.2926, 0.2117, 0.8194], ["O", 0.095, 0.8107, 0.5299], ["O", 0.1649, 0.4319, 0.943], ["O", 0.0145, 0.4793, 0.7142], ["Sm", 0.9437, 0.6467, 0.6906], ["O", 0.6395, 0.6562, 0.9608], ["O", 0.464, 0.8864, 0.6976], ["O", 0.1076, 0.8003, 0.8286], ["O", 0.6999, 0.028, 0.5379], ["O", 0.6496, 0.663, 0.655], ["Ta", 0.031, 0.5038, 0.9199], ["O", 0.6657, 0.4275, 0.9457], ["Sm", 0.631, 0.1968, 0.6473], ["O", 0.4665, 0.606, 0.599], ["O", 0.1488, 0.5776, 0.7866], ["O", 0.1328, 0.1152, 0.9766], ["Sm", 0.5099, 0.5123, 0.9251], ["O", 0.191, 0.6998, 0.6041], ["Sm", 0.0297, 0.4338, 0.8143], ["O", 0.494, 0.2634, 0.8023], ["O", 0.9124, 0.4533, 0.9564], ["O", 0.3809, 0.407, 0.9722], ["Sm", 0.7789, 0.7508, 0.603], ["Sm", 0.2018, 0.4618, 0.7319], ["O", 0.9887, 0.6587, 0.9297], ["O", 0.4125, 0.876, 0.5783], ["O", 0.59, 0.1154, 0.9752], ["O", 0.3738, 0.1894, 0.9461], ["O", 0.8888, 0.8845, 0.4768], ["O", 0.2479, 0.6937, 0.8904], ["O", 0.3235, 0.7522, 0.5055], ["O", 0.1994, 0.6714, 0.9771], ["O", 0.7071, 0.5563, 0.584], ["Sm", 0.3421, 0.9278, 0.8221], ["Ta", 0.6346, 0.7659, 0.9084], ["O", 0.9051, 0.6605, 0.8387], ["O", 0.6327, 0.349, 0.7291], ["O", 0.1127, 0.5475, 0.8664], ["Ta", 0.3418, 0.7763, 0.7164], ["O", 0.057, 0.8167, 0.6901], ["O", 0.3144, 0.9165, 0.8987], ["O", 0.7781, 0.844, 0.669], ["O", 0.3966, 0.3654, 0.5983], ["O", 0.7131, 0.923, 0.7413], ["Sm", 0.0244, 0.3543, 0.6469], ["O", 0.2306, 0.2842, 0.5366], ["Sm", 0.2707, 0.9096, 0.5326], ["O", 0.2534, 0.8505, 0.7556], ["O", 0.0051, 0.2089, 0.6013], ["O", 0.1911, 0.0712, 0.4954], ["Ta", 0.5733, 0.5372, 0.6355], ["O", 0.9732, 0.0095, 0.8931], ["Ta", 0.7988, 0.4324, 0.5995], ["Sm", 0.9906, 0.1018, 0.8254], ["Sm", 0.4821, 0.0135, 0.9268], ["Sm", 0.5227, 0.0396, 0.7435], ["Sm", 0.1434, 0.1348, 0.5693], ["O", 0.6995, 0.7256, 0.7919], ["O", 0.1808, 0.0568, 0.8409], ["O", 0.2755, 0.1304, 0.6192], ["Sm", 0.1663, 0.0403, 0.9111], ["O", 0.6284, 0.8118, 0.5606], ["O", 0.3766, 0.3432, 0.4861], ["O", 0.4501, 0.1104, 0.8636], ["O", 0.5485, 0.0538, 0.6047], ["O", 0.6246, 0.188, 0.4809], ["O", 0.2636, 0.6391, 0.7005], ["Sm", 0.641, 0.7563, 0.7179], ["O", 0.3517, 0.8985, 0.9776], ["O", 0.5082, 0.5066, 0.7886], ["O", 0.0941, 0.5891, 0.4888], ["O", 0.95, 0.463, 0.5821], ["O", 0.9075, 0.9362, 0.8126], ["O", 0.8509, 0.1831, 0.8649], ["O", 0.1772, 0.3387, 0.7905], ["Sm", 0.0606, 0.6148, 0.5583], ["Sm", 0.7978, 0.3428, 0.9058], ["Sm", 0.3881, 0.9858, 0.6393], ["O", 0.7755, 0.0661, 0.6379], ["O", 0.2016, 0.4245, 0.6568], ["O", 0.5173, 0.8849, 0.7902], ["Sm", 0.8496, 0.1086, 0.5754], ["O", 0.1409, 0.9408, 0.5993], ["O", 0.3324, 0.719, 0.8178], ["Ta", 0.7875, 0.9953, 0.6921], ["O", 0.4647, 0.6969, 0.7399], ["O", 0.085, 0.0719, 0.7632], ["O", 0.3638, 0.0749, 0.7795], ["O", 0.7795, 0.604, 0.7261], ["Ta", 0.5037, 0.3743, 0.76], ["O", 0.8852, 0.7148, 0.5406], ["O", 0.1953, 0.2376, 0.8906], ["O", 0.1188, 0.8541, 0.9382], ["O", 0.2381, 0.5128, 0.5622], ["O", 0.952, 0.259, 0.7729], ["O", 0.8147, 0.967, 0.9546], ["O", 0.5445, 0.8481, 0.8704], ["O", 0.5908, 0.6294, 0.8779], ["O", 0.4613, 0.142, 0.6787], ["Ta", 0.8366, 0.64, 0.7871], ["O", 0.6515, 0.0971, 0.8008], ["Ta", 0.833, 0.0748, 0.912], ["O", 0.4662, 0.9853, 0.5111], ["Ta", 0.3402, 0.403, 0.5456], ["O", 0.6378, 0.3091, 0.8684], ["Sm", 0.7055, 0.9171, 0.8175], ["O", 0.3687, 0.3515, 0.7305], ["O", 0.9476, 0.7192, 0.7571], ["O", 0.9047, 0.2529, 0.6899], ["Sm", 0.0537, 0.8813, 0.7588], ["Ta", 0.2937, 0.3192, 0.9252], ["O", 0.5892, 0.8707, 0.9517], ["O", 0.6509, 0.3956, 0.638], ["Sm", 0.4759, 0.6992, 0.5411], ["Sm", 0.9634, 0.8063, 0.8798], ["O", 0.6726, 0.066, 0.8871], ["Ta", 0.0132, 0.1792, 0.7271], ["Ta", 0.9451, 0.8628, 0.5324], ["Sm", 0.8188, 0.3997, 0.7255], ["O", 0.4618, 0.5063, 0.6731], ["O", 0.3827, 0.3876, 0.8866], ["O", 0.7698, 0.8178, 0.8849], ["O", 0.9591, 0.4101, 0.8795], ["Ta", 0.1898, 0.6671, 0.8335], ["O", 0.9339, 0.0306, 0.7111], ["O", 0.8739, 0.9094, 0.5823], ["Ta", 0.1211, 0.8168, 0.6349], ["Ta", 0.2776, 0.7815, 0.937], ["O", 0.8559, 0.4662, 0.6544]]}, "definitions": "The barrier for holes is the channel's valence edge less the insulator's, and that for electrons is the insulator's conduction edge less the channel's. By our own rule, the glass's valence edge passes over one filled level for every 20 anions, which in oxides usually puts it 0.2 to 0.7 eV under the highest, and with nitrogen can put it further. Its conduction edge passes over up to as many empty levels that are spread over fewer than ten atoms.", "run_times": ["r²SCAN and HSE06 on the channel's crystal in our DFT code (8 atoms): 28 s on 16 vCPUs (AMD EPYC).", "melt, quench and vibrations of the glass with PET-MAD, 6 runs (93 atoms): 1,386 to 1,501 s each on 4 vCPUs (AMD EPYC).", "r²SCAN relaxation of the glass in our DFT code, 6 runs (93 atoms): 155 to 933 s each on 16 vCPUs (AMD EPYC, Intel Xeon).", "levels of the glass in our DFT code, once with HSE06 and twice with dielectric-dependent PBE0, 6 runs (93 atoms): 198 to 243 s each on 16 vCPUs (AMD EPYC).", "melt and quench of the insulator on the channel with PET-MAD, 10 runs (233 atoms): 555 to 1,414 s each on 16 vCPUs (AMD EPYC, Intel Xeon).", "r²SCAN relaxation of the stack in our DFT code, 10 runs (233 atoms): 257 to 367 s each on 16 vCPUs (AMD EPYC)."]}